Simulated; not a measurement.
{"material": "amorphous SiO₂/largely crystalline HfO₂ with an oxide layer of 75% Ac and 25% Ga", "family": "dipole layers between amorphous silica and largely crystalline hafnia", "design": {"dopant": "Ac", "codopant": "Ga", "share": 25}, "added_cations_1e14_per_cm2": {"Ac": 5.44, "Ga": 1.81}, "method": "Learned potentials made this structure. NEP89 quenched the two films, and PET-MAD relaxed them, and then, with every mass set to 25 u, melted the middle of the stack at 5000 K, held it at 3200 K for 4.5 ps, cooled it to 1400 K in 9 ps and then to 100 K, and relaxed it. r²SCAN at 500 eV (PAW, Γ point, dipole correction) then relaxed it for up to 12 steps, towards 0.12 eV/Å. Atoms tagged 0 stayed where the potentials put them, and those tagged 2 moved as one body. The undoped stacks' and crystalline oxides' values were calculated beforehand in the DFT code, with the same PAW files. A threshold shift is the vacuum step of a blank, which is the same stack with a layer of HfO₂, less this stack's.", "check_against_measurements": "This method missed its check: for six elements, differences between mean shifts were 0.32 V off, where 0.25 was allowed and predicting no change gives 0.44. That supports a large change's direction, and not its size. The other quantities are unchecked. No measured shift was compared for Ac. No measured shift was compared for Ga.", "limits": "There is no silicon channel, gate metal or fixed charge, and the layer was put at the interface by hand. The potentials have no explicit long-range electrostatics. PET-MAD's energies favour large dipoles more than r²SCAN's do, so it probably exaggerates differences between layers. The slab's free faces can set its gap. The melt's height is fixed by an assumed volume for each oxide, which the added thickness mostly repeats.", "note": "This is one small glass. Its step scatters from glass to glass by 0.6 to 1.2 V, depending on the layer, so only the mean of many is a prediction. A state's shares are as the DFT code divides it among the atoms, and another division would give other shares.", "zero_of_the_shifts": "The blank only adds HfO₂ to HfO₂, which should shift nothing, yet its vacuum step lies 0.26 ± 0.05 V from that of the stack with no layer, for an unknown cause. So the zero of these shifts is unsure by about that much, and those from the blank were mostly more negative than the measured ones.", "threshold_shift_of_all_cells_V": {"mean": -0.491, "standard_error": 0.072, "cells": 126, "mean_from_the_stack_with_no_layer": -0.238}, "r2SCAN": {"vacuum_step_hafnia_less_silica_eV": -0.313, "slab_gap_eV": 3.433, "highest_filled_state_shares": {"O": 0.94, "Si": 0.0, "Hf": 0.05, "Ac": 0.0, "Ga": 0.0}, "lowest_empty_state_shares": {"O": 0.64, "Si": 0.06, "Hf": 0.03, "Ac": 0.25, "Ga": 0.02}, "threshold_shift_V": -0.703, "largest_force_left_eV_per_angstrom": 0.081, "dopants": {"Ac": {"effective_coordination_number": 5.28, "oxygen_bond_angstrom": 2.504, "share_of_its_oxygens_on_Si": 0.52, "share_of_its_oxygens_on_Hf": 0.6}, "Ga": {"effective_coordination_number": 4.31, "oxygen_bond_angstrom": 1.871, "share_of_its_oxygens_on_Si": 0.25, "share_of_its_oxygens_on_Hf": 0.75}}, "Si_O_Si_bridges": 42, "oxygens_on_one_Si": 12, "O_O_bonds": 0}, "structure_from_the_learned_potentials": {"cell_angstrom": [10.5, 10.5, 30.0], "elements": "O Si O O O Si Si Si Si O O Si O O O O Si O O O O O O Si O Si O O O O O Si O O O O Si O O Si O O Si O Si Si O O O Si Si Si Si O Si Si O Si O O O Si Si O O O O O O O O O O Hf O O O Hf Hf Hf O O O Hf O O O O Hf Hf Hf Hf O Hf Hf O O O O O Hf Hf O O O Hf Hf Hf O O O O O O O Hf O O O O O O O Hf O O Hf Hf Hf O O Hf O O O O Hf O O O O O O Hf O O O Ac Ac Ga O O Ac O O O Ga O O Ac Ac O O Ac", "tags": "10011101111111000001100011010111011110101011100001010001110100000111000122221112212121111111212211222121222122221112111221121212211122112211221211111111111111111111", "positions_angstrom": [[6.374, 0.146, 16.742], [4.524, 10.298, 6.005], [1.972, 4.996, 6.551], [3.022, 0.068, 9.614], [3.273, 8.424, 11.884], [2.967, 1.051, 10.857], [3.104, 3.962, 7.121], [10.211, 7.114, 12.442], [5.548, 10.298, 11.408], [1.189, 8.674, 10.15], [0.32, 5.677, 12.832], [1.808, 9.031, 11.583], [2.448, 10.163, 14.68], [5.942, 4.566, 13.176], [4.598, 0.019, 7.643], [3.506, 0.895, 5.341], [0.924, 6.164, 7.016], [7.426, 4.479, 6.398], [9.435, 8.549, 8.715], [1.575, 3.3, 13.158], [4.366, 0.89, 11.668], [1.912, 10.171, 6.946], [0.801, 6.593, 8.585], [9.848, 1.529, 6.349], [4.596, 7.482, 14.103], [8.996, 7.792, 15.141], [3.828, 8.836, 5.78], [4.62, 4.196, 10.924], [4.62, 3.964, 6.454], [2.671, 2.544, 10.382], [5.226, 6.665, 11.651], [0.046, 7.683, 9.531], [3.237, 8.404, 8.299], [6.893, 0.601, 11.697], [10.154, 8.828, 15.633], [2.761, 5.561, 13.691], [2.636, 0.484, 16.08], [7.57, 10.186, 7.598], [9.122, 1.504, 12.353], [2.565, 8.672, 6.825], [8.81, 0.23, 9.975], [9.697, 3.078, 6.756], [5.732, 5.113, 11.703], [5.63, 9.173, 12.564], [4.658, 7.856, 12.543], [2.15, 1.126, 6.224], [9.974, 0.565, 7.662], [9.91, 5.659, 6.632], [6.497, 2.114, 6.985], [3.189, 4.108, 10.176], [7.138, 0.727, 6.414], [8.225, 1.303, 11.042], [8.919, 4.444, 7.104], [8.658, 4.427, 8.722], [4.135, 9.626, 8.928], [7.372, 4.062, 9.615], [5.355, 9.501, 9.993], [1.727, 4.84, 12.688], [6.092, 4.233, 8.6], [1.826, 0.206, 11.77], [2.488, 2.455, 7.12], [8.942, 10.105, 8.48], [6.124, 3.7, 7.057], [1.508, 7.546, 6.342], [8.492, 1.073, 5.57], [7.11, 5.068, 10.84], [7.661, 2.584, 10.227], [9.814, 7.092, 10.87], [3.309, 4.565, 8.586], [6.03, 0.002, 5.469], [0.724, 1.404, 5.492], [2.14, 4.967, 11.08], [3.569, 2.73, 22.841], [5.319, 3.846, 23.122], [0.072, 5.256, 22.64], [5.312, 5.217, 24.591], [6.36, 2.792, 16.059], [7.049, 1.073, 20.561], [6.904, 4.942, 20.506], [7.072, 1.263, 24.231], [7.07, 0.007, 22.65], [8.882, 9.151, 21.051], [1.818, 10.467, 24.603], [3.674, 10.175, 20.439], [7.066, 7.98, 22.832], [5.4, 9.168, 21.102], [8.932, 1.362, 20.938], [2.06, 9.848, 17.196], [5.408, 1.792, 17.649], [3.568, 2.746, 20.454], [1.558, 8.131, 18.989], [3.639, 6.424, 20.806], [3.557, 5.257, 22.64], [10.081, 5.51, 20.503], [8.823, 3.845, 23.125], [8.816, 5.22, 24.592], [1.712, 9.317, 20.904], [5.246, 3.942, 21.058], [8.824, 10.468, 24.602], [5.32, 10.468, 24.605], [5.317, 9.098, 23.132], [5.048, 6.303, 17.786], [3.566, 0.006, 22.648], [4.488, 0.056, 18.563], [0.072, 2.73, 22.842], [3.563, 6.508, 24.226], [1.82, 3.848, 23.128], [10.385, 0.149, 20.427], [0.071, 0.008, 22.644], [0.065, 7.982, 22.835], [5.323, 2.41, 24.651], [1.812, 7.66, 24.655], [8.707, 4.09, 21.023], [6.435, 7.753, 18.492], [2.307, 1.218, 20.31], [3.571, 1.261, 24.231], [10.417, 9.263, 18.765], [5.647, 6.596, 20.788], [3.749, 5.472, 19.137], [1.822, 2.41, 24.659], [5.317, 7.658, 24.653], [6.801, 2.345, 19.004], [4.97, 1.307, 20.866], [7.064, 6.511, 24.221], [10.378, 1.283, 18.656], [7.062, 5.256, 22.636], [10.496, 0.13, 17.141], [8.817, 9.098, 23.128], [0.071, 1.259, 24.232], [3.941, 1.436, 16.056], [6.149, 5.825, 16.026], [7.134, 8.254, 20.39], [7.073, 2.731, 22.838], [8.813, 7.66, 24.652], [7.126, 10.033, 19.334], [3.854, 2.879, 18.465], [1.815, 9.098, 23.129], [3.565, 7.981, 22.841], [10.086, 4.803, 18.665], [2.027, 4.021, 20.899], [1.816, 5.218, 24.602], [8.821, 2.411, 24.658], [9.276, 0.995, 15.648], [0.065, 6.512, 24.225], [0.846, 8.332, 12.698], [9.081, 7.523, 13.492], [3.535, 8.115, 19.563], [0.56, 1.303, 13.782], [7.225, 0.689, 14.733], [5.959, 7.541, 15.362], [7.484, 8.538, 15.18], [9.033, 6.38, 15.893], [1.869, 4.415, 18.016], [1.54, 6.899, 17.458], [3.578, 5.441, 16.521], [4.73, 8.135, 16.672], [5.759, 9.371, 17.911], [8.378, 6.543, 20.316], [6.518, 5.079, 18.53], [8.142, 4.495, 16.965], [4.449, 4.038, 14.847], [1.369, 6.588, 20.268], [1.332, 1.512, 16.181], [2.274, 7.664, 15.354]]}, "structure_after_r2SCAN": {"cell_angstrom": [10.5, 10.5, 30.0], "elements": "O Si O O O Si Si Si Si O O Si O O O O Si O O O O O O Si O Si O O O O O Si O O O O Si O O Si O O Si O Si Si O O O Si Si Si Si O Si Si O Si O O O Si Si O O O O O O O O O O Hf O O O Hf Hf Hf O O O Hf O O O O Hf Hf Hf Hf O Hf Hf O O O O O Hf Hf O O O Hf Hf Hf O O O O O O O Hf O O O O O O O Hf O O Hf Hf Hf O O Hf O O O O Hf O O O O O O Hf O O O Ac Ac Ga O O Ac O O O Ga O O Ac Ac O O Ac", "tags": "10011101111111000001100011010111011110101011100001010001110100000111000122221112212121111111212211222121222122221112111221121212211122112211221211111111111111111111", "positions_angstrom": [[6.031, 0.1, 16.756], [4.524, 10.298, 6.005], [1.972, 4.996, 6.551], [3.019, 0.088, 9.581], [3.211, 8.451, 11.814], [2.911, 1.047, 10.842], [3.104, 3.962, 7.121], [10.093, 7.109, 12.422], [5.51, 10.316, 11.406], [1.148, 8.69, 10.133], [0.18, 5.657, 12.815], [1.731, 9.039, 11.586], [2.135, 10.187, 14.646], [5.851, 4.595, 13.178], [4.598, 0.019, 7.643], [3.506, 0.895, 5.341], [0.924, 6.164, 7.016], [7.426, 4.479, 6.398], [9.435, 8.549, 8.715], [1.622, 3.38, 13.223], [4.313, 0.898, 11.658], [1.912, 10.171, 6.946], [0.801, 6.593, 8.585], [9.848, 1.529, 6.349], [4.43, 7.543, 14.074], [8.755, 7.758, 15.074], [3.828, 8.836, 5.78], [4.554, 4.266, 10.919], [4.62, 3.964, 6.454], [2.644, 2.549, 10.372], [5.202, 6.72, 11.631], [0.029, 7.675, 9.535], [3.237, 8.404, 8.299], [6.853, 0.621, 11.673], [9.872, 8.81, 15.604], [2.653, 5.741, 13.549], [2.313, 0.464, 16.076], [7.57, 10.186, 7.598], [9.09, 1.664, 12.217], [2.565, 8.672, 6.825], [8.769, 0.23, 9.957], [9.697, 3.078, 6.756], [5.683, 5.155, 11.713], [5.548, 9.205, 12.566], [4.569, 7.882, 12.528], [2.15, 1.126, 6.224], [9.974, 0.565, 7.662], [9.91, 5.659, 6.632], [6.497, 2.114, 6.985], [3.133, 4.125, 10.182], [7.138, 0.727, 6.414], [8.159, 1.332, 10.984], [8.919, 4.444, 7.104], [8.658, 4.427, 8.722], [4.135, 9.626, 8.928], [7.356, 4.08, 9.618], [5.347, 9.515, 9.986], [1.636, 4.898, 12.65], [6.092, 4.233, 8.6], [1.754, 0.216, 11.731], [2.488, 2.455, 7.12], [8.942, 10.105, 8.48], [6.124, 3.7, 7.057], [1.508, 7.546, 6.342], [8.492, 1.073, 5.57], [7.072, 5.065, 10.849], [7.564, 2.562, 10.122], [9.765, 7.068, 10.832], [3.309, 4.565, 8.586], [6.03, 0.002, 5.469], [0.724, 1.404, 5.492], [2.021, 4.959, 11.026], [3.098, 2.686, 22.8], [4.848, 3.803, 23.081], [-0.398, 5.213, 22.599], [4.842, 5.174, 24.55], [6.007, 2.739, 16.054], [6.592, 0.995, 20.555], [6.442, 4.857, 20.448], [6.601, 1.22, 24.19], [6.599, -0.037, 22.609], [8.426, 9.078, 21.019], [1.347, 10.423, 24.562], [3.227, 10.114, 20.398], [6.596, 7.937, 22.792], [4.949, 9.117, 21.068], [8.483, 1.275, 20.886], [1.719, 9.829, 17.166], [5.01, 1.757, 17.633], [3.111, 2.684, 20.409], [1.116, 8.063, 18.944], [3.172, 6.326, 20.743], [3.087, 5.214, 22.599], [9.624, 5.426, 20.441], [8.352, 3.801, 23.084], [8.345, 5.176, 24.551], [1.244, 9.256, 20.872], [4.76, 3.91, 21.022], [8.354, 10.424, 24.561], [4.849, 10.424, 24.564], [4.846, 9.054, 23.091], [4.679, 6.23, 17.747], [3.095, -0.038, 22.607], [4.086, 0.012, 18.538], [-0.399, 2.686, 22.802], [3.092, 6.465, 24.185], [1.349, 3.804, 23.088], [9.967, 0.116, 20.357], [-0.4, -0.036, 22.603], [-0.405, 7.938, 22.794], [4.852, 2.366, 24.61], [1.341, 7.617, 24.614], [8.25, 4.022, 20.989], [6.034, 7.686, 18.466], [1.848, 1.144, 20.273], [3.1, 1.217, 24.19], [10.005, 9.233, 18.696], [5.189, 6.528, 20.727], [3.331, 5.416, 19.062], [1.351, 2.366, 24.618], [4.846, 7.614, 24.612], [6.349, 2.307, 19.044], [4.498, 1.251, 20.852], [6.594, 6.467, 24.18], [9.972, 1.244, 18.606], [6.591, 5.212, 22.595], [10.157, 0.114, 17.078], [8.347, 9.054, 23.087], [-0.399, 1.215, 24.191], [3.637, 1.379, 16.017], [5.84, 5.809, 16.013], [6.692, 8.168, 20.368], [6.603, 2.687, 22.797], [8.342, 7.616, 24.611], [6.687, 9.963, 19.324], [3.431, 2.815, 18.433], [1.344, 9.054, 23.088], [3.094, 7.937, 22.8], [9.656, 4.735, 18.61], [1.593, 3.985, 20.864], [1.345, 5.174, 24.561], [8.35, 2.367, 24.617], [9.001, 1.021, 15.57], [-0.405, 6.468, 24.184], [0.751, 8.314, 12.667], [8.918, 7.551, 13.404], [3.079, 8.057, 19.548], [0.379, 1.368, 13.754], [6.889, 0.647, 14.753], [5.715, 7.527, 15.389], [7.243, 8.489, 15.136], [8.771, 6.306, 15.742], [1.467, 4.407, 17.897], [1.176, 6.872, 17.4], [3.245, 5.418, 16.428], [4.395, 8.099, 16.633], [5.379, 9.33, 17.909], [7.924, 6.458, 20.267], [6.099, 4.983, 18.479], [7.791, 4.449, 16.884], [4.176, 4.052, 14.745], [0.913, 6.51, 20.2], [1.037, 1.524, 16.181], [2.054, 7.688, 15.329]]}, "run_times": ["melt and quench of 2 cells with the learned potential PET-MAD, 64 runs (164 atoms): 3,773 to 7,438 s each on 4 vCPUs (AMD EPYC).", "r²SCAN relaxation, 128 runs (164 atoms): 340 to 8,489 s each on 16 vCPUs (AMD EPYC, Intel Xeon).", "HSE06 single point, 4 runs (164 atoms): 819 to 1,460 s each on 16 vCPUs (AMD EPYC)."]}